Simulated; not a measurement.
{"property": "capture of carriers at a defect's level", "host": "wurtzite AlN", "formula": "AlN", "space_group": "P6_3mc", "defect": "an interstitial N", "symbol": "N_i", "level": "(+3/+2)", "series": ["Capture at the levels of N_i in wurtzite AlN", "Capture at the (+3/+2) level of N_i in wurtzite AlN, alone and with a neighbouring defect", "Capture at the (+3/+2) level of interstitials in wurtzite AlN", "Capture at the (+3/+2) level of interstitial N, in several hosts"], "method": "Every value is calculated by DFT, and not measured, in our plane-wave PAW DFT code. Each is under its method's name: the screened hybrid HSE06; DD-r²SCAN, which is r²SCAN with a share of 1/ε∞ = 0.236 of unscreened exact exchange; the middle-range hybrid HISS; or plain r²SCAN, whose gap is too narrow. The cell has 160 sites, on r²SCAN's lattice, with one mean-value k-point and smooth cutoffs centred on 480 eV (HSE06 and HISS) and 510 eV (DD-r²SCAN and r²SCAN). Each charge's start came from a search of many sites, shapes and spins in r²SCAN and HSE06, on an earlier build. HSE06 relaxed those starts. To find two states that a downhill path joins, one charge's structure is then given the other charge and relaxed. Each method relaxed both states at those spins, and followed each along the line through the minima, with closed shells kept unpolarised. Lower electronic states were searched for at both minima's structures, and not at the other points. The points take a looser SCF tolerance than the default, which moved a test's energy by under 0.2 meV. Where the carrier leaves its orbital on the defect, the difference of the two curves is extended as a straight line. Levels have Kumagai and Oba's correction (Phys. Rev. B 89, 195205), and count from that method's own band edges. The ions beyond the cell are added, as a second vibration that a point charge displaces, to the relaxation energies, Huang–Rhys factors, light, barriers and cross-sections. Cross-sections follow Alkauskas, Yan and Van de Walle (Phys. Rev. B 90, 075202), on each method's anharmonic curves. All take HSE06's electron–phonon coupling with the bands within 26 meV of the edge, uncorrected for the cell's charge, and a point charge's Sommerfeld factor at HSE06's harmonic mean mass. That analysis is by our own code. There is no spin–orbit coupling, dispersion term, vibrational entropy or narrowing of the gap by vibrations.", "lab_check": {"result": "This kind missed most of the marks that were set before it was compared with measurements. Only its levels passed. The figures are HSE06's, mostly for Si, Ge and GaN, and no gate oxide or silicon nitride was checked.", "levels": "Passed in HSE06 and DD-r²SCAN, and missed in the other two. 55 of 57 were found, and missed by 0.13 eV on average (10% of the gap), and by up to 0.67. DD-r²SCAN's missed by 0.13, HISS's by 0.18 and r²SCAN's by 0.28. Differences within a host missed by 0.14 eV, which is 90% of their mean size, though those over 0.2 eV had the right sign in 93% of pairs. The only three in oxides (Ga₂O₃ and ZnO) were all about 0.4 eV too shallow (34 to 71% of their depth). HSE06's gaps of GaN and AlN are 8% too narrow, and the other hybrids' 5 to 16% too wide. Oxides' gaps may be further off.", "relaxation_energies": "Missed. 20 were too large by 0.17 eV on average (53% of the measured mean), as an offset and not a factor, and the other hybrids' were larger still. In GaN about 0.07 eV of that comes from how the measured ones are defined. Changes within a host were good to 28%, and those over 0.1 eV had the right sign in 96% of pairs. Ten phonon energies were 37% too low, largely as they leave out the ions beyond the cell.", "light": "Missed. All 16 energies were too low, by 0.45 eV on average (17%; DD-r²SCAN's missed by 12% and HISS's by 11%) and by up to 1.3 in ZnO, though changes over 0.2 eV within a host all had the right sign. Ten widths in GaN were within 11% on average, but their order was unreliable.", "cross_sections": "Missed badly. 30 of 44 got a value. The 16 that release under three times their relaxation energy were off by a median factor of 10, and by up to 10⁵. The other 14 were off by a median factor of about 6,000, and by up to 10¹⁰ or more, nearly all too low, as were all 7 at attractive centres.", "barriers": "Missed. The cross-sections' own had a value for only 11, which missed by 0.02 eV on average, or as much as their size. Of the 16 classical barriers on the curves, 8 were under 0.1 eV, and the rest were 0.12 to 2.3 eV. So a high barrier or a small cross-section here doesn't show that the real capture is slow."}, "known_error": "A random sample, of 69 levels of 25 defects, was repeated in HSE06 in a cell about twice as large, at one k-point. In gaps over 2 eV the levels moved by 0.3% of the gap on average, the relaxation energies by 1.5% of their mean and the barriers by 5% of theirs. In narrower gaps those were 1.3%, 7% and 27%, the last mostly in a few cases. Cross-sections typically moved under twofold, but at worst by over 10⁵ (in Ge). By the later, fuller set of those repeats, about one in nine distances between the minima, and one in seven Huang–Rhys factors, moved by 10% or more. Searching 26 crossings in all coordinates changed their barriers by about 20% of their mean, and lowered 5 by over 0.1 eV. In a small cell, VASP's HSE06 repeated 172 sums of the two relaxation energies to 0.3% of their mean in the wider gaps, and to 0.5% in the narrower. In one more it ended in another electronic state, and was 55% higher. A barrier that rests on an extended curve is rough. Searching 61 defects again, with three times the random moves, found a lower state at 7 of their 183 stable charges (4%).", "definitions": "Q is the mass-weighted distance along the straight line from the higher charge's minimum (x = 0) to the lower's (x = 1). A charge's relaxation energy is its energy at the other's structure above its own minimum. Its phonon energy is from the cell's curvature along Q about that minimum, and its Huang–Rhys factor counts the phonons in its relaxation. A barrier on the curves is the least classical energy at which the two states meet, with the carrier at its band's edge. Tunnelling or a crossing off the line can make a real activation energy far lower, and a repulsive centre's field adds to it. Marcus's is (released − λ)²/4λ, for the mean relaxation energy λ, where the two are within twofold. A capture is inverted if it releases more than the final charge's relaxation energy. Light's energies are vertical ones, between the level and that band's edge. They're given where they lie in the gap and both charges keep the carrier on the defect, and don't show that it glows. A width is at half height, for a Gaussian. It takes one vibration along the line for all those in the cell, and so is narrower than they would give wherever soft and stiff ones both take part. A cross-section is for direct capture by many phonons alone, into one final structure, and is the coefficient over √(3kT/m), with the density-of-states mass. It leaves out capture through excited or hydrogen-like states, other vibrations, Auger capture and light, so a real one can be far larger. The carrier is taken to be in its band, though many oxides trap holes by themselves. A host's atom between the sites, with an empty site beside it, has sometimes just swung aside by about 1 Å, with its bonds whole. A small v is a vacancy.", "notes_with_values_in_HSE06_unless_they_name_another_method": ["Some of these results are doubtful; see the notes after them."], "band_gap_eV": {"HSE06": 5.59, "DD-r²SCAN": 6.65, "HISS": 6.62, "r²SCAN": 4.91}, "level_above_valence_band_eV": {"HSE06": 0.16, "DD-r²SCAN": 0.47, "HISS": 0.44, "r²SCAN": -0.48}, "distance_between_the_minima_u½Å": {"HSE06": 3.09, "DD-r²SCAN": 3.15, "HISS": 3.17, "r²SCAN": 3.27}, "longest_move_of_an_atom_Å": {"HSE06": 0.48, "DD-r²SCAN": 0.49, "HISS": 0.48, "r²SCAN": 0.52}, "part_of_each_relaxation_energy_from_ions_beyond_the_cell_eV": 0.2, "states": [{"charge": 3, "net_spin_μB": 0, "structure_in_HSE06": "One N lies 0.75 Å from a 4-fold site of N, with 1 N at 1.10 Å. Of the host's other atoms, these have drawn together: N–Al from 3.08 to 2.07 Å. Of the host's other atoms, these have drawn apart: Al–N from 1.90 to 2.82 Å, Al–N from 1.89 to 2.62 Å and Al–N from 1.89 to 2.62 Å.", "relaxation_energy_eV": {"HSE06": 1.12, "DD-r²SCAN": 1.18, "HISS": 1.37, "r²SCAN": 0.73}, "phonon_energy_meV": {"HSE06": 72, "DD-r²SCAN": 76, "HISS": 77, "r²SCAN": 72}, "Huang_Rhys_factor": {"HSE06": 15.0, "DD-r²SCAN": 15.0, "HISS": 17.0, "r²SCAN": 9.2}}, {"charge": 2, "net_spin_μB": 1, "structure_in_HSE06": "One N lies 0.63 Å from a 4-fold site of N, with 1 N at 1.17 Å and 1 Al at 1.93 Å. Of the host's other atoms, these have drawn together: N–Al from 3.08 to 2.23 Å. Of the host's other atoms, these have drawn apart: Al–N from 1.90 to 2.85 Å and Al–N from 1.89 to 2.77 Å.", "relaxation_energy_eV": {"HSE06": 1.71, "DD-r²SCAN": 1.79, "HISS": 1.89, "r²SCAN": 1.51}, "phonon_energy_meV": {"HSE06": 87, "DD-r²SCAN": 91, "HISS": 93, "r²SCAN": 80}, "Huang_Rhys_factor": {"HSE06": 19.0, "DD-r²SCAN": 19.0, "HISS": 20.0, "r²SCAN": 18.0}}], "electron_capture": {"reaction": "N_i(+3) + e⁻ → N_i(+2)", "centre": "attractive", "energy_released_eV": {"HSE06": 5.44, "DD-r²SCAN": 6.18, "HISS": 6.18, "r²SCAN": 5.39}, "barrier_rests_on_an_extended_curve_in": "HSE06 and r²SCAN", "barrier_on_the_curves_eV": {"HSE06": "over 2.5", "DD-r²SCAN": "not found, as the level stops moving", "HISS": "not found, as the level stops moving", "r²SCAN": "over 2.5"}, "Marcus's_barrier_eV": {"HSE06": "over 2.5", "DD-r²SCAN": "over 2.5", "HISS": "over 2.5"}, "emitted_light_eV": {"HSE06": 3.73, "DD-r²SCAN": 4.39, "HISS": 4.29, "r²SCAN": 3.87}, "doubts_on_the_cross_section": "In HSE06 the capture releases over three times its relaxation energy, where one vibration gives far too little, and other routes usually take over. The coupling was taken at a minimum beyond the stretch over which the curves follow one orbital, so it may be another orbital's. An attractive centre often captures much faster through its hydrogen-like states.", "direct_multiphonon_cross_section_at_300_K_cm²": {"HSE06": "under 1e-24", "r²SCAN": "under 1e-24"}, "in_HSE06": {"coupling_eV_per_u½Å": 0.13, "coupling_taken_at": "N_i(+2)", "Sommerfeld_factor_at_300_K": 33.0}}, "hole_capture": {"reaction": "N_i(+2) + h⁺ → N_i(+3)", "centre": "repulsive", "energy_released_eV": {"HSE06": 0.16, "DD-r²SCAN": 0.47, "HISS": 0.44, "r²SCAN": -0.48}, "barrier_rests_on_an_extended_curve_in": "HSE06 and r²SCAN", "Marcus's_barrier_eV": {"HSE06": 0.28, "DD-r²SCAN": 0.17, "HISS": 0.22}, "absorbed_light_that_frees_the_carrier_eV": {"HSE06": 1.86, "DD-r²SCAN": 2.26, "HISS": 2.32, "r²SCAN": 1.03}, "doubts_on_the_cross_section": "In HSE06, DD-r²SCAN and HISS the curves cross close to the minimum at which the coupling was taken, where a coupling that is linear in the move vanishes, so the cross-section may be off tenfold or more, mostly by being too small. The coupling was taken at a minimum beyond the stretch over which the curves follow one orbital, so it may be another orbital's. A point charge overstates the repulsion of so heavy or weakly screened a carrier.", "direct_multiphonon_cross_section_at_300_K_cm²": {"HSE06": "under 1e-24", "DD-r²SCAN": 1.8e-24, "HISS": "under 1e-24", "r²SCAN": "under 1e-24"}, "in_HSE06": {"coupling_eV_per_u½Å": 0.04, "coupling_taken_at": "N_i(+2)", "Sommerfeld_factor_at_300_K": 4.3e-06}}, "agreement_between_methods": {"the_level_lies": {"in the gap's lower half": "HSE06, DD-r²SCAN and HISS", "outside the gap": "r²SCAN"}, "the_lower_barrier_on_the_curves_is": {"the hole's": "HSE06 and r²SCAN"}, "the_electron's_capture_is": {"inverted": "HSE06, DD-r²SCAN, HISS and r²SCAN"}, "the_hole's_capture_is": {"not inverted": "HSE06, DD-r²SCAN, HISS and r²SCAN"}, "range_of_λ_among_the_hybrids_as_percent_of_its_mean": 14}, "atoms_in_HSE06": {"orbital_that_takes_the_carrier": "By Löwdin's projections at x = 0.5 and one k-point, which can make like atoms differ, it has 39% on N1 (mostly p) and 38% on N2 (mostly p), and 1% on the half of the atoms that is furthest from the defect.", "bonds_and_near_distances_that_change_most_Å_from_+3_to_+2": ["Al2–N2 2.623 → 1.995", "N1–Al3 2.406 → 1.929", "N4–Al1 2.070 → 2.228", "Al1–Al5 2.580 → 2.652", "N1–N2 1.104 → 1.174", "Al4–Al1 2.584 → 2.652"], "columns": "atom | place at x = 0, in Å from the defect's middle | move to x = 1, in Å | moments at x = 0 and 1, in μB | Bader charges likewise", "nearest_atoms": ["N1 | 0.00 0.00 0.00 | -0.38 0.17 0.19 | 0.00 0.49 | -0.12 -0.49", "N2 | 0.00 0.98 0.50 | 0.43 -0.11 0.16 | 0.00 0.28 | -0.29 -0.66", "Al1 | 0.00 0.59 -2.29 | -0.01 -0.02 0.15 | 0.00 0.01 | 2.48 2.48", "Al2 | 1.98 -0.57 1.24 | -0.12 0.14 -0.08 | 0.00 0.03 | 2.45 2.48", "Al3 | -1.99 -0.57 1.24 | 0.07 0.05 -0.10 | 0.00 0.03 | 2.45 2.48", "N3 | 3.12 0.59 0.45 | 0.07 0.01 -0.01 | 0.00 0.03 | -2.48 -2.47", "Al4 | -1.66 -0.37 -4.02 | 0.02 0.01 0.02 | 0.00 0.00 | 2.48 2.48", "N4 | 0.00 0.59 -4.36 | 0.00 -0.01 -0.01 | 0.00 0.00 | -2.52 -2.51", "Al5 | 0.00 2.51 -4.01 | 0.00 -0.03 0.03 | 0.00 0.00 | 2.48 2.48"]}, "curves_in_HSE06": {"columns": "x | Q in u½Å | the cell's energy in eV above its own minimum, of N_i(+3) | of N_i(+2). Brackets mark a point that the curve leaves out, as one charge's electrons are changing their state there or before it, and a dash one that wasn't obtained.", "points": ["-0.56 | -1.73 | 2.568 | –", "-0.41 | -1.28 | 1.393 | –", "-0.28 | -0.86 | 0.603 | –", "-0.22 | -0.68 | 0.372 | (1.588)", "0.00 | 0.00 | 0.000 | (1.506)", "0.25 | 0.77 | 0.252 | 1.692", "0.50 | 1.55 | 0.501 | 1.324", "0.75 | 2.32 | (0.552) | 0.474", "1.00 | 3.09 | (0.917) | 0.000", "1.15 | 3.54 | (1.481) | 0.203", "1.25 | 3.86 | (2.074) | 0.605", "1.38 | 4.25 | (3.039) | 1.400", "1.51 | 4.67 | (4.350) | 2.604"]}, "host_crystal": {"primitive_cell_Å": ["3.1071 0.0000 0.0000", "-1.5536 2.6908 0.0000", "0.0000 0.0000 4.9789"], "supercell_matrix": [[-4, 0, 0], [1, -2, 2], [2, 5, 0]], "nearest_image_Å": 12.4, "means_over_directions_in_r²SCAN": {"optical_permittivity": 4.24, "static_permittivity": 8.23, "mean_longitudinal_optical_phonon_meV": 113}, "masses_of_one_band_and_valley_in_HSE06": {"electron": {"density_of_states": 0.3, "harmonic_mean": 0.3}, "hole": {"density_of_states": 1.6, "harmonic_mean": 0.64}}}, "notes_on_the_results": {"notes_with_values_in_HSE06_unless_they_name_another_method": ["In HSE06, DD-r²SCAN, HISS and r²SCAN the carrier changes its orbital on the defect between the minima. The curves keep to one orbital, so barriers beyond that change are less sure.", "In DD-r²SCAN and HISS the level stops moving along the line before it reaches the conduction band. An excited state, which an extended curve may follow, or other motions could still take it there, so this doesn't show that electrons are captured slowly.", "In r²SCAN the level lies outside the gap, so one of the two charges would give up its carrier to a band.", "In r²SCAN a curve has a hump between the minima, so the straight line is a poor path, and its barriers, phonon energies and cross-sections may be far off."]}, "run_times": ["HSE06 relaxation and search for lower electronic states in our DFT code, 3 runs (161 atoms): 15 to 28 s each on one H100.", "HSE06 in our DFT code: both charges' relaxations, the points of both curves, and the searches for lower electronic states (161 atoms): 117 s on one H100.", "HSE06 relaxation of the perfect supercell, and band edges in the primitive cell, in our DFT code (160 atoms): 16 s on one H200.", "HSE06 electron–phonon couplings with the band edges in our DFT code (161 atoms): 59 s on one H100.", "DD-r²SCAN in our DFT code: both charges' relaxations, the points of both curves, and the searches for lower electronic states (161 atoms): 181 s on one H100.", "DD-r²SCAN relaxation of the perfect supercell, and band edges in the primitive cell, in our DFT code (160 atoms): 17 s on one H200.", "HISS in our DFT code: both charges' relaxations, the points of both curves, and the searches for lower electronic states (161 atoms): 173 s on one H100.", "HISS relaxation of the perfect supercell, and band edges in the primitive cell, in our DFT code (160 atoms): 34 s on one H200.", "r²SCAN in our DFT code: both charges' relaxations, the points of both curves, and the searches for lower electronic states (161 atoms): 707 s on 32 vCPUs (AMD EPYC 9755).", "r²SCAN relaxation of the perfect supercell, and band edges in the primitive cell, in our DFT code (160 atoms): 12 s on one H200."]}